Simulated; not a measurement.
{"formula": "YPd2P2", "space_group": "P4/nmm", "property": "optical response and colour of a metal", "method": {"name": "r²SCAN", "program": "dft", "known_error": "In our tests on 21 metals, its reflectance near 633 nm missed the measured one by 4 percentage points in the median, but by 19 to 28 in copper, TiN and AuAl₂, and in an earlier test by 38 in VN."}, "notes": ["The spectrum is that of independent particles, without local fields or spin–orbit coupling. The free electrons' damping isn't calculated, but taken as 0.1 eV. The transitions between bands are smeared by 0.1 eV, and their lifetimes, which would smooth peaks and dips, are left out.", "A reflectance is a flat surface's at normal incidence, and the colour is that of its mirror reflection in daylight. They and ε are means over polarisations. The film is free-standing and has that mean ε, and the sunlight is AM1.5G. The sphere is far smaller than the wavelength, and a value for a range is a mean over photon energy.", "The lowest plasmon is taken as the first energy at which ε₁ rises through zero with an ε₂ under 2, or under 5 if that zero is sharp. The strongest peak of energy loss can lie far higher. Over 8 eV ε₁ often grazes zero, so the plasmon can be many eV wide, and another zero could have counted. Its energy hasn't been tested against measurement."], "structure": {"origin_choice": 2, "cell": {"a": 4.248, "c": 9.416}, "sites": [["Y", "2c", 0.25, 0.25, 0.257], ["Pd", "2a", 0.75, 0.25, 0], ["Pd", "2c", 0.25, 0.25, 0.6177], ["P", "2b", 0.75, 0.25, 0.5], ["P", "2c", 0.25, 0.25, 0.8666]], "relaxed_in": "r²SCAN", "starting_structure": "a guess, made by putting other elements into a known structure and scaling its cell"}, "values": {"unscreened_plasma_energy_of_free_electrons_eV": 4.16, "least_unscreened_plasma_energy_over_polarisations_eV": 2.77, "polarisation_of_plasmon_and_onset": "across c", "lowest_plasmon_eV": 17.97, "interband_onset_eV": null, "reflectance_percent": {"450 nm": 47, "550 nm": 47, "633 nm": 45, "650 nm": 47}, "permittivity_at_633_nm": {"ε1": 0.99, "ε2": 13}, "interband_ε2": {"0.5 eV": 36, "0.75 eV": 41, "1 eV": 33, "1.25 eV": 29, "1.5 eV": 18, "2 eV": 13, "3 eV": 12, "5 eV": 6.6}, "colour_CIELAB": {"L*": 74, "a*": -2, "b*": -1, "C*": 2}, "sunlight_absorbed_by_an_opaque_piece_percent": 44, "daylight_through_a_10_nm_film_percent": 30, "width_of_hyperbolic_range_eV": 0.0, "absorption_of_a_small_sphere_in_water_um2_per_um3": {"400 to 700 nm": 17, "700 to 1350 nm": 6.7}, "mean_interband_ε2_from_800_to_2500_nm": 32}, "ground_state": {"method": "r²SCAN", "program": "dft", "energy_above_hull_meV_per_atom": 114, "magnetic_order": "none"}, "notes_on_the_results": {"notes": ["The free electrons' plasma energy is 4.16 eV (4.7 across c and 2.8 along c). The plasmon is given for light polarised across c, where the crystal conducts best. That polarisation's ε₁ first rises through zero at 1.94 eV, but with an ε₂ of 12 that is too damped to count as a plasmon. The lowest zero that is sharp, or has little loss, is the plasmon at 17.97 eV.", "Up to 8 eV, the mean ε₂ of the transitions between bands has a local peak of 46 at 0.6 eV. For light polarised across c, the ε₂ of the transitions between bands is already over 1 at 0.3 eV, the lowest energy that is looked at, so no onset is given. A clear window, in which it stays under 1 just above the plasmon, is looked for only where the plasmon lies under 5 eV.", "The absorption of a small sphere of it in water has no strong, clear peak between 0.5 and 5 eV, but rises to 55 μm² per μm³ by 5 eV. The sphere's plasmon needs ε₁ near −3.5 and a small ε₂.", "From 3.42 eV to 4.77 eV, ε₁ is negative for one polarisation and positive for another, and that is the widest of several such stretches. But to count as hyperbolic it has to be larger in size than ε₂ in both, and no such range is 0.05 eV wide. Within that stretch it comes nearest at 3.68 eV, where ε is −1.0 + 9.7i across c and 0.97 + 8.0i along c.", "The remaining notes are on the crystal's structure and ground state.", "Another structure of this formula, one from the Materials Project in space group I4/mmm, lies 68 meV per atom below the crystal."]}, "run_times": {"this_property": ["r²SCAN single point with independent-particle optics (10 atoms, 384 k-points, 192-point k-mesh for the optics, 139 bands, k·p interpolation between the k-points): 86 s on 4 vCPUs (Intel Xeon)."]}}